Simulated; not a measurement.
{"formula": "Rb4P3", "space_group": "Cmcm", "property": "effective masses", "method": {"name": "r²SCAN+rVV10 without spin–orbit coupling or phonons, as the bare bands' conductivity masses, averaged over each edge's carriers at 300 K", "program": "The DFT code and BoltzTraP2 26.3.1", "known_error": "We have no test on magnets, whose masses depend strongly on the functional."}, "notes": ["A carrier's mass is the harmonic mean over directions.", "The distance to the next band is the least at one k-point, among the states within 0.1 eV of the edge.", "The masses are averaged over magnetic domains.", "The moments are held in their order, which a real crystal may have lost at 300 K. Another order, even of nearly the same energy, can halve or double a heavy mass.", "The remaining notes are on the crystal's structure and ground state.", "r²SCAN+rVV10 can choose the wrong magnetic order, or give one to a crystal that really has none."], "caution": "Some of these results are doubtful; see the notes after them.", "values": {"electron_mass_mₑ": 1.2, "electron_masses_by_direction_mₑ": {"along a": 0.56, "along c": 1.6, "along b": 49}, "electron_density_of_states_mass_mₑ": 2.6, "effective_density_of_conduction_states_at_300_K_per_cm3": 1.1e+20, "distance_to_the_next_conduction_band_of_its_spin_eV": 0.0, "hole_mass_mₑ": 2.9, "hole_masses_by_direction_mₑ": {"along c": 1.3, "along b": 5.1, "along a": 18}, "hole_density_of_states_mass_mₑ": 3.8, "effective_density_of_valence_states_at_300_K_per_cm3": 1.8e+20, "distance_to_the_next_valence_band_of_its_spin_eV": 0.04}, "structure": {"cell": {"a": 5.273, "b": 11.584, "c": 15.019}, "sites": [["Rb", "4a", 0, 0, 0], ["Rb", "4c", 0, 0.0216, 0.25], ["Rb", "8f", 0, 0.3109, 0.1115], ["P", "4c", 0, 0.7167, 0.25], ["P", "8f", 0, 0.3789, 0.6248]], "relaxed_in": "r²SCAN+rVV10", "starting_structure": "a calculated one, made by putting other elements into a structure from the Materials Project or the Crystallography Open Database and relaxing it with the learned potential PET-OMat"}, "ground_state": {"method": "r²SCAN+rVV10", "program": "dft", "energy_above_hull_meV_per_atom": 1, "magnetic_order": "antiferromagnetic"}, "notes_on_the_results": {"notes": ["The gap of these bands, 0.38 eV, is well under HSE06's, 0.79, so their edges may be other states than the real ones, or have other shapes.", "The magnetic cell is twice as large as the crystal's primitive cell. That folds the bands, so the next band can be the same one, brought from another wavevector.", "The remaining notes are on the crystal's structure and ground state.", "In r²SCAN+rVV10, a gap as narrow as this crystal's is often half the real one, or less."]}, "run_times": {"this_property": ["r²SCAN+rVV10 single point with band energies, 7 runs (28 atoms, 48 k-points, spin-polarised): from 67 s (bands at 2 k-points) to 4.9 min (bands at 320 k-points) on 16 vCPUs (Intel Xeon), summing to 19 min.", "BoltzTraP2, band interpolation and Boltzmann transport (28 atoms, 8 bands, 618 irreducible k-points): 12 s on 4 vCPUs (AMD EPYC).", "Together these used 5.1 vCPU-hours."]}}